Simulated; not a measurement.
{"formula": "Ni2MnGe", "space_group": "P4/mmm", "property": "magnetic moments under pressure", "method": {"name": "r²SCAN, from cells of slightly less and more volume with the shape and atoms relaxed, at 0 K", "program": "dft", "known_error": "In our tests of r²SCAN on three strongly magnetic metals, the net moment's fall with pressure was within 12% of the measured one in two of them, but three times too small in YFe₂, and in 29 crystals whose d ln m/d ln V was 1 or more, another meta-GGA found no magnetic order in half, and typically differed by a factor of two in the rest."}, "notes": ["The remaining notes are on the crystal's structure and ground state.", "r²SCAN can give a metal moments that are too large, or that the real one lacks, and can choose the wrong order."], "caution": "The crystal's structure or ground state is in some doubt; see the notes after the results.", "structure": {"cell": {"a": 3.769, "c": 3.408}, "sites": [["Ni", "2e", 0, 0.5, 0.5], ["Mn", "1a", 0, 0, 0], ["Ge", "1c", 0.5, 0.5, 0]], "relaxed_in": "r²SCAN", "starting_structure": "a calculated one from the Alexandria database"}, "values": {"log_moment_slope_with_log_volume": 0.6, "hydrostatic_bulk_modulus_GPa": 161}, "ground_state": {"method": "r²SCAN", "program": "dft", "energy_above_hull_meV_per_atom": 50, "magnetic_order": "antiferromagnetic", "kind_of_order_is_decided_in_this_method": false}, "notes_on_the_results": {"notes": ["With 2% less and more volume (steps of 0.02 in ln V), and the shape and atoms relaxed, in the same magnetic order, the pressure changes by +3.38 and −3.07 GPa, which is a bulk modulus of 161 GPa. Each 1% of volume changes a by 0.42% and c by 0.17%.", "The integral of the spin density's size, which is 1.25 μB per atom, changes by −1.23% when squeezed and by +1.18% when stretched, so d ln m/d ln V is 0.60.", "The remaining notes are on the crystal's structure and ground state.", "Another structure of this formula, one from the Materials Project in space group Fm-3m, lies 26 meV per atom below the crystal.", "The magnetic order is undecided, since the lowest states are too close to rank with confidence."]}, "run_times": {"this_property": ["r²SCAN relaxation in a fixed cell, 8 runs (16 atoms, 440 k-points, spin-polarised): from 37 s (1 step) to 1.8 min (3 steps) on 16 vCPUs (Intel Xeon), summing to 7.7 min."]}}